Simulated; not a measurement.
{"formula": "NiWO(PO4)2", "space_group": "Pnma", "property": "relaxed structure and formation energy", "method": {"name": "r²SCAN+U (U = 2.4 eV on Ni and 3 eV on W)", "program": "dft", "known_error": "On oxides and halides with a U in our tests, it missed measured formation enthalpies by 0.03 eV per atom and volumes by 1% on average. Its competing phases and elements may have used any of our builds. Put on one zero, their energies agreed within 0.13 meV per atom in nine of ten, but about one magnetic run in fifty ended in another state."}, "notes": ["A learned potential took the relaxation's first steps, and DFT finished it. No distortion of lower symmetry was looked for, except any that an order of spins or orbitals brings, so the crystal may be unstable against one.", "The values with spin–orbit coupling rest on a further run, with no atom moved and the spins started along c. All the others leave it out.", "The hull is built from a list of measured and predicted phases of these elements, in the same method. Most of those were relaxed by a learned potential and then loosely by DFT, which in a few left the potential's cell as it was.", "The energies of the metals with a U, and of O₂, F₂ and Cl₂, each have a shift that is fitted to measured formation enthalpies.", "A label such as P1 counts that element's sites, in the structure's order.", "The formation energy is relative to Ni's fitted energy, W's fitted energy, black P (measured enthalpies usually start from red P or else from white P, which lies higher) and O₂'s fitted energy.", "The formation energy isn't corrected for spin–orbit coupling.", "In our tests on oxides of divalent Mn or Ni, the gap in r²SCAN with a U was mostly too narrow, by up to 1.8 eV.", "r²SCAN+U can choose the wrong magnetic order, or give one to a crystal that really has none."], "caution": "Some of these results are doubtful; see the notes after them.", "structure": {"cell": {"a": 13.904, "b": 6.336, "c": 7.818}, "sites": [["Ni", "4a", 0, 0, 0], ["W", "4c", 0.1273, 0.25, 0.356], ["P", "4c", 0.3203, 0.25, 0.3826], ["P", "4c", 0.4415, 0.25, 0.8432], ["O", "4c", 0.0255, 0.25, 0.5301], ["O", "4c", 0.0605, 0.25, 0.1633], ["O", "4c", 0.236, 0.25, 0.5207], ["O", "4c", 0.2446, 0.25, 0.2253], ["O", "4c", 0.4741, 0.25, 0.6597], ["O", "8d", 0.1211, 0.5549, 0.3795], ["O", "8d", 0.1237, 0.5482, 0.883]], "relaxed_in": "r²SCAN+U (U = 2.4 eV on Ni and 3 eV on W)", "before_relaxation": {"source": "a calculated one from the Materials Project", "space_group": "Pnma", "cell": {"a": 14.047, "b": 6.434, "c": 8.033}, "sites": [["Ni", "4a", 0, 0, 0], ["W", "4c", 0.1248, 0.25, 0.3533], ["P", "4c", 0.3176, 0.25, 0.3942], ["P", "4c", 0.4433, 0.25, 0.8416], ["O", "4c", 0.0221, 0.25, 0.5234], ["O", "4c", 0.0572, 0.25, 0.1607], ["O", "4c", 0.2301, 0.25, 0.5238], ["O", "4c", 0.2459, 0.25, 0.2327], ["O", "4c", 0.4819, 0.25, 0.6653], ["O", "8d", 0.12, 0.5567, 0.373], ["O", "8d", 0.1271, 0.5494, 0.8989]]}}, "values": {"formation_energy_eV_per_atom": -2.158, "energy_above_hull_meV_per_atom": 59, "band_gap_eV": 2.23, "gap_is_direct": false, "least_direct_gap_eV": 2.36, "density_g_per_cm3": 4.32, "volume_Å3_per_atom": 13.25, "magnetic_order": "ferromagnetic", "kind_of_order_is_decided_in_this_method": false, "net_moment_μB_per_formula_unit": 2.0, "band_gap_with_spin_orbit_eV": 2.15, "dimensions_of_bonding": 3, "is_polar": false, "nearest_neighbours_Å": {"P–O": 1.5, "W–O": 1.77, "Ni–O": 1.97}, "neighbours": {"Ni": "6 O (2 at 1.97, 2 at 2.05 and 2 at 2.20 Å) [NiO₆ octahedron, uneven bonds, angles 82 to 98°]", "W": "6 O at 1.77 to 1.99 Å [WO₆ octahedron, uneven bonds, angles 72 to 102°]", "P1 and P2": "4 O at 1.50 to 1.62 Å", "O1, O3, O4 and O6": "1 P at 1.53 to 1.62 Å and 1 W at 1.93 to 1.99 Å (P–O–W 97 to 176°)", "O2": "1 W at 1.77 Å and 2 Ni at 2.20 Å", "O5": "1 P at 1.50 Å and 2 Ni at 2.05 Å", "O7": "1 P at 1.50 Å and 1 Ni at 1.97 Å (P–O–Ni 126°)"}, "shortest_distances_of_other_pairs_Å": {"Ni–Ni": 3.17, "Ni–W": 3.66}, "lowest_mixture_of_other_formulas": [{"formula": "W2O3(PO4)2", "space_group": "Pnma", "share_of_atoms": 0.577, "formation_energy_eV_per_atom": -2.304, "structure_is_from": "the Materials Project"}, {"formula": "Ni2P2O7", "space_group": "P2_1/c", "share_of_atoms": 0.423, "formation_energy_eV_per_atom": -2.1, "structure_is_from": "the Materials Project"}], "energy_above_that_mixture_meV_per_atom": 59}, "notes_on_the_results": {"notes": ["Through its 6 O, Ni shares edges with 2 Ni, and corners with 2 W and 4 P. Through its 6 O, W shares an edge with 1 P, and corners with 2 Ni and 3 P. Through its 4 O, P1 shares an edge with 1 W, and corners with 2 Ni. Through its 4 O, P2 shares corners with 2 Ni and 3 W.", "No other structure of this formula was found to lie lower.", "The magnetic order is undecided, since the lowest states are too close to rank with confidence.", "Occupations of the d shells' natural orbitals, out of 1 for each spin, with U = 2.4 eV on Ni and 3 eV on W: Ni, majority 1.00 × 3, 0.99 × 2 and minority 1.00 × 3, 0.15, 0.09; W, majority 0.40, 0.36 × 2, 0.34, 0.32 and minority 0.40, 0.36, 0.34, 0.33, 0.31.", "The band gap is indirect, from Γ to a point near k = (0, 0.33, 0). Both edges of the gap belong to the majority spin. The least direct gap within one spin lies at a point near k = (0, 0.07, 0). Here k is in the reciprocal axes of the conventional cell."]}, "run_times": {"relaxation_and_ground_state": ["The learned potential PET-OMat, first guess at the structure, which DFT may not use (52 atoms): 16 s on 4 vCPUs (AMD EPYC).", "r²SCAN+U single point, 4 runs (52 atoms): from 53 s (72 k-points) to 2.0 min (18 k-points, spin-polarised) on 4 vCPUs, summing to 6.6 min.", "r²SCAN+U single point, 3 runs (spin-polarised): from 17 s (52 atoms, 18 k-points, light settings) to 2.3 min (104 atoms, 36 k-points) on 16 vCPUs (AMD EPYC), summing to 3.4 min.", "r²SCAN+U single point (52 atoms, 60 k-points, spin-polarised): 4 s on one H100 GPU.", "r²SCAN+U relaxation (52 atoms, 18 k-points, spin-polarised, 9 steps): 1.9 min on 4 vCPUs (Intel Xeon 6975P-C).", "r²SCAN+U relaxation (52 atoms, 18 k-points, 9 steps): 5 s on one H100 GPU.", "r²SCAN+U single point (52 atoms, 18 k-points, light settings): 34 s on 4 vCPUs (Intel Xeon).", "r²SCAN+U single point, 14 runs (spin-polarised): from 11 s (52 atoms, 18 k-points, light settings) to 2.2 min (52 atoms, 72 k-points) on 16 vCPUs, summing to 12 min.", "r²SCAN+U single point with band energies (52 atoms, 72 k-points, bands at 38 k-points, spin-polarised): 75 s on 16 vCPUs (AMD EPYC).", "r²SCAN+U single point with band energies, 2 runs (52 atoms, spin-polarised): 1.7 min (72 k-points, bands at 12 k-points) and 1.9 min (12 k-points, bands at 15 k-points) on 4 vCPUs.", "r²SCAN+U+SOC single point with band energies (52 atoms, 12 k-points, bands at 15 k-points): 37 s on one H100 GPU.", "Together these used 5.3 vCPU-hours and 47 s of an H100."]}}